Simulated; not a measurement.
{"formula": "V2RhPt5", "space_group": "Pbam", "property": "orbital make-up of the electronic states", "method": {"name": "r²SCAN, with Löwdin's projections of the states", "program": "our DFT code", "known_error": "In our tests on 61 crystals, our DFT code and VASP agreed within 0.05 eV on a centre and 1 point on a share nine times in ten, but another choice of orbitals often changes a share by 10 to 60% of itself, and typically moves a centre by 0.1 eV, or by 0.3 for an early metal's d and 0.7 for a metal's p."}, "notes": ["Our DFT code projects the states on free atoms' orbitals, made orthogonal by Löwdin's method, and our own script averages over energy, so counts and shares are approximate.", "A shell's centre is the mean energy of the middle 80% of its filled states, over all its element's atoms, and its marks are the means around their 10% and 90% points. Its count includes its share of the bonds, so a formally empty shell has one too.", "Energies are from the Fermi level, and states are counted down to −12 eV, or −17 for V 3d. A shell may have gaps between its marks, so its centre is a mean and needn't be a level. Weight in a distant band can pull a mark far out, and the centre too.", "Densities of states are of both spins, and are converged to about 5%, except beside narrow peaks and in dips. Those at the Fermi level are averaged over about 0.1 eV, so beside a steep edge they take in its tail.", "The rest of the states lies in shells that aren't named, such as most elements' outer s, or in no orbital, as between the atoms. Most metals' empty p shells aren't projected on, so their neighbours' counts and shares take in part of that weight.", "These states are calculated without spin–orbit coupling, which would split Pt 5d.", "The remaining notes are on the crystal's structure and ground state.", "r²SCAN can give a metal moments that are too large, or that the real one lacks, and can choose the wrong order."], "structure": {"cell": {"a": 5.492, "b": 10.995, "c": 3.861}, "sites": [["V", "4g", 0.2415, 0.1228, 0], ["Rh", "2b", 0, 0, 0.5], ["Pt", "2d", 0, 0.5, 0.5], ["Pt", "4g", 0.2509, 0.8767, 0], ["Pt", "4h", 0.0025, 0.7514, 0.5]], "relaxed_in": "r²SCAN", "starting_structure": "a calculated one from the Alexandria database"}, "values": {"filled_shells": {"V 3d": {"electrons_per_atom": 3.7, "centre_eV": -2.23, "lower_mark_eV": -5.6, "upper_mark_eV": -0.3}, "Rh 4d": {"electrons_per_atom": 8.2, "centre_eV": -3.06, "lower_mark_eV": -5.8, "upper_mark_eV": -0.9}, "Pt 5d": {"electrons_per_atom": 8.9, "centre_eV": -3.98, "lower_mark_eV": -6.3, "upper_mark_eV": -1.4}}, "states_at_the_fermi_level_per_eV_per_atom": 0.92, "mean_states_per_eV_per_atom_in_ranges_from_the_fermi_level": {"−1.5 to 0 eV": 0.85, "−0.3 to 0 eV": 0.95, "0 to 0.3 eV": 0.93, "0 to 1.5 eV": 0.92}, "shares_at_the_fermi_level_percent": {"Pt 5d": 43, "V 3d": 40, "Rh 4d": 12, "the rest": 4}, "states_at_the_fermi_level_per_eV_per_atom_of_its_element": {"V 3d": 1.49, "Rh 4d": 0.91, "Pt 5d": 0.64}}, "ground_state": {"method": "r²SCAN", "program": "our DFT code", "energy_above_hull_meV_per_atom": 0, "magnetic_order": "ferrimagnetic"}, "notes_on_the_results": {"notes": ["Within 1.5 eV of the Fermi level the density of states, per eV and atom and averaged over about 0.1 eV, is highest (1.25) at +1.35 eV. Within 1.5 eV of the Fermi level it is lowest (0.60) at −0.75 eV."]}, "run_times": {"this_property": ["Our DFT code, r²SCAN single point with density of states (16 atoms, 252 k-points, 1,224-point k-mesh for the density of states, spin-polarised): 4.6 min on 16 vCPUs (Intel Xeon)."]}}